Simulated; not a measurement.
{"material": "amorphous SiO₂/largely crystalline HfO₂ with an oxide layer of 75% Be and 25% Ca", "family": "dipole layers between amorphous silica and largely crystalline hafnia", "design": {"dopant": "Be", "codopant": "Ca", "share": 25}, "added_cations_1e14_per_cm2": {"Be": 5.44, "Ca": 1.81}, "method": "Learned potentials made this structure. NEP89 quenched the two films, and PET-MAD relaxed them, and then, with every mass set to 25 u, melted the middle of the stack at 5000 K, held it at 3200 K for 4.5 ps, cooled it to 1400 K in 9 ps and then to 100 K, and relaxed it. r²SCAN at 500 eV (PAW, Γ point, dipole correction) then relaxed it for up to 12 steps, towards 0.12 eV/Å. Atoms tagged 0 stayed where the potentials put them, and those tagged 2 moved as one body. The undoped stacks' and crystalline oxides' values were calculated beforehand in the DFT code, with the same PAW files. A threshold shift is the vacuum step of a blank, which is the same stack with a layer of HfO₂, less this stack's.", "check_against_measurements": "This method missed its check: for six elements, differences between mean shifts were 0.32 V off, where 0.25 was allowed and predicting no change gives 0.44. That supports a large change's direction, and not its size. The other quantities are unchecked. No measured shift was compared for Be. No measured shift was compared for Ca.", "limits": "There is no silicon channel, gate metal or fixed charge, and the layer was put at the interface by hand. The potentials have no explicit long-range electrostatics. PET-MAD's energies favour large dipoles more than r²SCAN's do, so it probably exaggerates differences between layers. The slab's free faces can set its gap. The melt's height is fixed by an assumed volume for each oxide, which the added thickness mostly repeats.", "note": "This is one small glass. Its step scatters from glass to glass by 0.6 to 1.2 V, depending on the layer, so only the mean of many is a prediction. A state's shares are as the DFT code divides it among the atoms, and another division would give other shares.", "zero_of_the_shifts": "The blank only adds HfO₂ to HfO₂, which should shift nothing, yet its vacuum step lies 0.26 ± 0.05 V from that of the stack with no layer, for an unknown cause. So the zero of these shifts is unsure by about that much, and those from the blank were mostly more negative than the measured ones. This layer's mean shift is negative from the blank and positive from the stack with no layer, so the calculation doesn't show which way it moves a threshold.", "threshold_shift_of_all_cells_V": {"mean": -0.222, "standard_error": 0.069, "cells": 128, "mean_from_the_stack_with_no_layer": 0.042}, "r2SCAN": {"vacuum_step_hafnia_less_silica_eV": -1.296, "slab_gap_eV": 4.066, "highest_filled_state_shares": {"O": 0.95, "Si": 0.0, "Hf": 0.05, "Be": 0.0, "Ca": 0.0}, "lowest_empty_state_shares": {"O": 0.49, "Si": 0.0, "Hf": 0.51, "Be": 0.0, "Ca": 0.0}, "threshold_shift_V": -0.379, "largest_force_left_eV_per_angstrom": 0.114, "dopants": {"Be": {"effective_coordination_number": 3.16, "oxygen_bond_angstrom": 1.572, "share_of_its_oxygens_on_Si": 0.56, "share_of_its_oxygens_on_Hf": 0.67}, "Ca": {"effective_coordination_number": 5.27, "oxygen_bond_angstrom": 2.36, "share_of_its_oxygens_on_Si": 0.9, "share_of_its_oxygens_on_Hf": 0.4}}, "Si_O_Si_bridges": 39, "oxygens_on_one_Si": 18, "O_O_bonds": 0}, "structure_from_the_learned_potentials": {"cell_angstrom": [10.5, 10.5, 28.0], "elements": "O O O Si O O O Si Si Si O O O O Si O O O O O O O O O O Si Si O O O Si Si O Si O O Si O O O Si Si Si O Si O O Si O O O O O O O O Si O Si O O Si Si O Si O Si Si O Si O O O Hf O O Hf O O Hf O O O Hf O O Hf Hf Hf O O Hf Hf O O O Hf Hf O O O O O O O Hf O Hf Hf Hf O O O O O O O Hf O O Hf O O Hf O Hf O O O Hf Hf O Hf O O O O O O O O Hf Hf O Be Be Ca Ca Be O O Be O O Be O Be O O O", "tags": "1001110110101101100000101001101011100010000010100111001000101100001101112212211111121222211122112122221221111212122211112211211111112121122221211111111111111111", "positions_angstrom": [[8.879, 9.162, 11.652], [8.244, 7.063, 5.173], [1.873, 1.411, 6.992], [5.462, 0.467, 12.471], [1.454, 1.113, 16.654], [2.131, 6.031, 10.144], [1.326, 9.439, 7.261], [7.354, 6.201, 11.0], [9.69, 2.572, 9.603], [7.905, 9.722, 8.468], [9.448, 0.588, 15.764], [9.821, 8.393, 6.451], [7.05, 9.801, 9.813], [6.154, 1.662, 11.659], [4.308, 3.884, 6.381], [2.518, 8.617, 12.11], [6.082, 3.203, 9.707], [9.495, 9.501, 8.798], [7.973, 9.884, 5.258], [5.726, 4.216, 5.658], [7.394, 2.097, 5.525], [3.8, 10.243, 7.486], [2.546, 10.062, 14.399], [7.485, 3.846, 7.575], [7.356, 5.764, 9.431], [7.238, 3.66, 5.962], [0.405, 1.994, 6.742], [0.111, 2.433, 10.877], [3.731, 3.948, 10.504], [1.698, 5.361, 7.728], [2.56, 4.096, 13.826], [2.68, 9.256, 8.109], [6.598, 9.822, 12.537], [2.807, 9.985, 11.27], [8.294, 1.77, 9.948], [7.784, 0.582, 7.588], [1.443, 4.853, 6.198], [3.001, 4.612, 5.687], [6.452, 5.403, 12.13], [8.394, 4.509, 5.183], [8.338, 4.94, 8.432], [3.43, 1.327, 7.382], [1.965, 6.646, 8.667], [0.536, 7.417, 8.724], [7.311, 9.129, 11.274], [4.382, 4.26, 7.985], [9.388, 4.195, 9.434], [0.031, 8.687, 7.854], [7.431, 8.528, 7.43], [2.446, 9.693, 9.691], [1.394, 6.787, 18.972], [5.444, 7.0, 14.049], [0.649, 3.451, 6.105], [0.347, 5.81, 5.394], [4.349, 10.379, 11.451], [4.195, 2.248, 6.294], [9.213, 5.822, 5.709], [9.158, 5.789, 7.336], [7.117, 2.538, 10.763], [9.852, 1.128, 5.861], [1.496, 4.677, 14.904], [0.201, 1.605, 15.638], [8.248, 0.815, 6.034], [3.086, 7.684, 8.049], [8.273, 8.459, 6.014], [10.147, 2.132, 8.137], [3.088, 5.253, 11.196], [4.526, 3.297, 9.284], [3.798, 1.894, 8.854], [1.974, 8.676, 13.642], [1.937, 0.628, 12.03], [6.654, 7.655, 11.137], [9.16, 0.985, 20.551], [5.237, 9.822, 21.252], [0.341, 6.645, 16.117], [3.963, 2.679, 22.45], [5.436, 6.143, 20.939], [3.498, 9.95, 18.384], [1.611, 8.699, 17.264], [9.189, 3.287, 18.286], [6.437, 3.44, 14.097], [7.937, 3.486, 11.804], [8.459, 8.258, 17.444], [2.856, 7.705, 22.196], [0.128, 6.186, 13.414], [1.068, 4.355, 20.756], [5.33, 2.609, 20.909], [7.79, 0.943, 22.087], [0.398, 6.352, 20.739], [0.373, 8.98, 13.558], [5.738, 9.238, 19.313], [2.934, 10.064, 16.416], [2.616, 4.358, 22.059], [3.417, 9.66, 22.644], [8.928, 3.747, 20.222], [7.165, 6.952, 19.824], [10.498, 2.554, 21.016], [5.224, 0.548, 18.284], [6.035, 8.091, 21.741], [6.885, 5.93, 22.437], [3.822, 4.262, 20.414], [6.35, 4.328, 20.532], [4.143, 8.194, 16.643], [8.75, 9.464, 22.05], [1.162, 8.3, 21.286], [4.884, 2.729, 14.938], [7.935, 1.802, 17.897], [4.428, 6.28, 15.647], [4.114, 4.302, 18.274], [8.011, 7.564, 21.611], [2.369, 7.328, 14.476], [9.159, 2.612, 22.569], [6.316, 6.771, 16.331], [1.485, 2.688, 22.621], [1.586, 6.114, 22.5], [1.14, 0.696, 21.081], [9.58, 7.789, 20.001], [10.401, 7.733, 17.784], [6.582, 9.972, 17.155], [0.609, 1.608, 14.087], [10.247, 9.793, 20.488], [3.89, 7.732, 20.538], [4.351, 1.101, 16.507], [6.574, 7.839, 18.054], [6.174, 10.5, 22.827], [9.416, 7.663, 13.049], [10.098, 9.852, 18.504], [10.348, 3.06, 16.402], [4.971, 4.245, 16.492], [3.202, 7.741, 18.417], [8.5, 10.471, 17.344], [2.916, 5.872, 17.132], [7.922, 4.256, 21.934], [2.943, 2.511, 13.987], [6.453, 0.881, 20.523], [9.918, 5.188, 18.055], [4.859, 6.295, 18.718], [6.684, 2.695, 22.417], [9.315, 5.988, 21.947], [3.84, 0.883, 20.573], [4.041, 5.971, 22.458], [1.066, 4.905, 16.889], [2.715, 1.079, 22.22], [0.287, 2.316, 18.9], [6.927, 4.073, 12.835], [2.092, 1.145, 13.545], [10.183, 0.555, 12.17], [10.22, 4.551, 11.815], [1.047, 6.372, 14.633], [4.058, 6.282, 11.84], [5.083, 2.551, 18.787], [1.445, 2.182, 17.859], [3.996, 4.699, 14.252], [2.086, 4.53, 12.33], [5.282, 6.361, 12.666], [8.077, 7.653, 14.376], [6.754, 7.233, 14.873], [2.326, 3.448, 17.795], [5.051, 0.975, 13.91], [8.862, 6.327, 11.52]]}, "structure_after_r2SCAN": {"cell_angstrom": [10.5, 10.5, 28.0], "elements": "O O O Si O O O Si Si Si O O O O Si O O O O O O O O O O Si Si O O O Si Si O Si O O Si O O O Si Si Si O Si O O Si O O O O O O O O Si O Si O O Si Si O Si O Si Si O Si O O O Hf O O Hf O O Hf O O O Hf O O Hf Hf Hf O O Hf Hf O O O Hf Hf O O O O O O O Hf O Hf Hf Hf O O O O O O O Hf O O Hf O O Hf O Hf O O O Hf Hf O Hf O O O O O O O O Hf Hf O Be Be Ca Ca Be O O Be O O Be O Be O O O", "tags": "1001110110101101100000101001101011100010000010100111001000101100001101112212211111121222211122112122221221111212122211112211211111112121122221211111111111111111", "positions_angstrom": [[8.618, 9.232, 11.728], [8.244, 7.063, 5.173], [1.873, 1.411, 6.992], [5.408, 0.461, 12.426], [1.293, 1.038, 16.615], [2.116, 6.039, 10.146], [1.326, 9.439, 7.261], [7.299, 6.189, 10.946], [9.733, 2.617, 9.594], [7.905, 9.722, 8.468], [9.33, 0.473, 15.706], [9.821, 8.393, 6.451], [6.984, 9.835, 9.77], [6.571, 1.391, 11.801], [4.308, 3.884, 6.381], [2.752, 8.768, 12.109], [6.023, 3.044, 9.829], [9.495, 9.501, 8.798], [7.973, 9.884, 5.258], [5.726, 4.216, 5.658], [7.394, 2.097, 5.525], [3.8, 10.243, 7.486], [2.402, 10.102, 14.372], [7.485, 3.846, 7.575], [7.29, 5.67, 9.411], [7.238, 3.66, 5.962], [0.405, 1.994, 6.742], [0.137, 2.502, 10.878], [3.728, 3.967, 10.499], [1.698, 5.361, 7.728], [2.463, 4.054, 13.804], [2.68, 9.256, 8.109], [6.125, 9.522, 12.434], [2.798, 10.141, 11.219], [8.358, 1.795, 9.934], [7.784, 0.582, 7.588], [1.443, 4.853, 6.198], [3.001, 4.612, 5.687], [6.43, 5.44, 12.127], [8.394, 4.509, 5.183], [8.338, 4.94, 8.432], [3.43, 1.327, 7.382], [1.965, 6.646, 8.667], [0.536, 7.417, 8.724], [7.093, 9.096, 11.222], [4.382, 4.26, 7.985], [9.42, 4.232, 9.419], [0.031, 8.687, 7.854], [7.431, 8.528, 7.43], [2.424, 9.732, 9.672], [1.238, 6.667, 18.922], [5.406, 6.91, 14.091], [0.649, 3.451, 6.105], [0.347, 5.81, 5.394], [4.248, 10.844, 11.3], [4.195, 2.248, 6.294], [9.213, 5.822, 5.709], [9.158, 5.789, 7.336], [7.176, 2.469, 10.807], [9.852, 1.128, 5.861], [1.367, 4.631, 14.837], [0.049, 1.531, 15.587], [8.248, 0.815, 6.034], [3.086, 7.684, 8.049], [8.273, 8.459, 6.014], [10.147, 2.132, 8.137], [3.056, 5.249, 11.2], [4.516, 3.284, 9.293], [3.798, 1.894, 8.854], [1.95, 8.722, 13.528], [1.799, 0.646, 11.995], [6.56, 7.609, 10.907], [8.973, 0.864, 20.502], [5.049, 9.7, 21.203], [0.228, 6.59, 16.063], [3.775, 2.558, 22.401], [5.248, 6.021, 20.89], [3.366, 9.839, 18.323], [1.504, 8.589, 17.222], [9.006, 3.22, 18.218], [6.317, 3.454, 14.03], [7.919, 3.539, 11.786], [8.319, 8.167, 17.428], [2.669, 7.583, 22.147], [0.042, 6.209, 13.366], [0.881, 4.234, 20.708], [5.142, 2.488, 20.86], [7.603, 0.821, 22.038], [0.211, 6.23, 20.69], [0.357, 8.993, 13.264], [5.566, 9.124, 19.278], [2.761, 10.021, 16.391], [2.429, 4.237, 22.01], [3.23, 9.538, 22.596], [8.74, 3.629, 20.163], [6.984, 6.847, 19.773], [10.31, 2.432, 20.967], [5.093, 0.435, 18.236], [5.848, 7.969, 21.692], [6.697, 5.808, 22.388], [3.635, 4.141, 20.365], [6.163, 4.206, 20.483], [4.136, 8.029, 16.68], [8.563, 9.342, 22.001], [0.974, 8.178, 21.238], [4.794, 2.702, 14.898], [7.795, 1.688, 17.831], [4.423, 6.164, 15.693], [3.941, 4.172, 18.25], [7.824, 7.442, 21.562], [2.231, 7.385, 14.404], [8.971, 2.491, 22.52], [6.322, 6.585, 16.332], [1.298, 2.567, 22.572], [1.399, 5.992, 22.451], [0.953, 0.575, 21.032], [9.404, 7.673, 19.949], [10.265, 7.634, 17.742], [6.448, 9.854, 17.121], [0.471, 1.582, 14.046], [10.06, 9.671, 20.439], [3.702, 7.611, 20.489], [4.218, 0.993, 16.466], [6.419, 7.752, 18.003], [5.986, 10.378, 22.778], [9.328, 7.685, 12.991], [9.966, 9.757, 18.451], [10.196, 2.977, 16.352], [4.896, 4.125, 16.5], [3.056, 7.627, 18.372], [8.371, 10.364, 17.287], [2.796, 5.76, 17.061], [7.735, 4.134, 21.886], [2.836, 2.469, 13.959], [6.266, 0.759, 20.474], [9.782, 5.104, 17.996], [4.692, 6.147, 18.684], [6.496, 2.573, 22.368], [9.127, 5.867, 21.898], [3.652, 0.761, 20.524], [3.854, 5.849, 22.409], [0.931, 4.834, 16.816], [2.528, 0.957, 22.171], [0.087, 2.22, 18.848], [6.899, 4.11, 12.818], [1.955, 1.123, 13.523], [10.058, 0.581, 12.089], [10.196, 4.602, 11.787], [0.955, 6.406, 14.589], [4.007, 6.269, 11.879], [4.91, 2.43, 18.748], [1.238, 2.119, 17.811], [3.893, 4.645, 14.263], [2.041, 4.517, 12.302], [5.235, 6.34, 12.692], [8.024, 7.612, 14.36], [6.731, 7.126, 14.888], [2.148, 3.357, 17.752], [5.009, 0.975, 13.864], [8.81, 6.386, 11.444]]}, "run_times": ["melt and quench of 2 cells with the learned potential PET-MAD, 64 runs (160 atoms): 3,147 to 11,234 s each on 4 vCPUs (AMD EPYC, Intel Xeon).", "r²SCAN relaxation, 128 runs (160 atoms): 100 to 1,109 s each on 16 vCPUs (AMD EPYC, Intel Xeon).", "HSE06 single point, 4 runs (160 atoms): 388 to 697 s each on 16 vCPUs (AMD EPYC, Intel Xeon)."]}